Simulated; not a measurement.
{"formula": "Ca3Mn2O7", "space_group": "Cmcm", "property": "band gap", "method": {"name": "HSE06, without phonons or spin–orbit coupling", "program": "dft", "known_error": "In our tests on 44 magnetic insulators of 3d metals, HSE06 missed the measured gap, mostly an edge of absorption, by 0.7 eV on average, and was usually too wide."}, "notes": ["Whether the gap is direct is judged in the zone of the magnetic cell, which is twice as large as the crystal's primitive cell and folds its bands.", "Excitations within a partly filled d shell can absorb light far below this gap.", "The remaining notes are on the crystal's structure and ground state.", "r²SCAN+U can choose the wrong magnetic order, or give one to a crystal that really has none."], "structure": {"cell": {"a": 19.068, "b": 5.318, "c": 5.237}, "sites": [["Ca", "4c", 0, 0.2447, 0.25], ["Ca", "8g", 0.1854, 0.2387, 0.25], ["Mn", "8g", 0.0986, 0.7482, 0.25], ["O", "4c", 0, 0.683, 0.25], ["O", "8e", 0.0849, 0, 0], ["O", "8e", 0.3886, 0, 0], ["O", "8g", 0.1964, 0.7999, 0.25]], "relaxed_in": "r²SCAN+U (U = 1.7 eV on Mn)", "starting_structure": "a calculated one from the Materials Project"}, "values": {"band_gap_eV": 2.69, "gap_type": "direct", "least_direct_gap_eV": 2.69, "sizes_of_the_largest_moments_within_atomic_spheres_μB": {"Mn": 2.54}}, "measured": ["Measured on Ca3Mn2O7 (Cmc21): band gap 1.29 eV (polycrystal, 295 K, diffuse reflectance)."], "ground_state": {"method": "r²SCAN+U", "program": "dft", "energy_above_hull_meV_per_atom": 10, "band_gap_eV": 1.57, "magnetic_order": "antiferromagnetic"}, "run_times": {"this_property": ["HSE06 single point with band energies (48 atoms, 18 k-points, bands at 8 k-points, spin-polarised): 64 s on 32 vCPUs (AMD EPYC)."]}}